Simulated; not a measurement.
{"formula": "ZrNb2Al5", "space_group": "I4/mmm", "property": "relaxed structure and formation energy", "method": {"name": "r²SCAN", "program": "dft", "known_error": "On alloys and other crystals with few anions or none in our tests, it missed measured formation enthalpies by 0.05 eV per atom and volumes by 1.5% on average. Its competing phases and elements may have used any of our builds. Put on one zero, their energies agreed within 0.13 meV per atom in nine of ten, but about one magnetic run in fifty ended in another state."}, "notes": ["A learned potential took the relaxation's first steps, and DFT finished it. No distortion of lower symmetry was looked for, except any that an order of spins or orbitals brings, so the crystal may be unstable against one.", "The hull is built from a list of measured and predicted phases of these elements, in the same method. Most of those were relaxed by a learned potential and then loosely by DFT, which in a few left the potential's cell as it was.", "In our tests the cohesive energies of 22 transition metals missed by 0.4 eV per atom on average, and a compound carries its elements' errors in proportion.", "The states at the Fermi level are averaged over about 0.1 eV.", "A label such as Al1 counts that element's sites, in the structure's order.", "The formation energy is relative to ω-Zr (lower in r²SCAN than its usual form), bcc Nb and fcc Al.", "Our list of phases has no other structure of this formula, so none was compared."], "values": {"formation_energy_eV_per_atom": -0.455, "energy_above_hull_meV_per_atom": 43, "cohesive_energy_eV_per_atom": 5.02, "band_gap_eV": 0.0, "states_at_fermi_level_per_eV_per_atom": 0.39, "unenhanced_sommerfeld_coefficient_mJ_per_K2_per_mol_of_atoms": 0.93, "density_g_per_cm3": 5.05, "volume_Å3_per_atom": 16.94, "magnetic_order": "none", "dimensions_of_bonding": 3, "is_polar": false, "nearest_neighbours_Å": {"Nb–Al": 2.82, "Zr–Al": 2.85}, "neighbours": {"Zr": "12 Al (4 at 2.85 and 8 at 2.93 Å) [cuboctahedron]", "Nb": "8 Al (4 at 2.82 and 4 at 2.92 Å) and 4 Nb at 2.85 Å [cuboctahedron]", "Al1": "4 Zr at 2.85 Å and 8 Al at 2.93 Å [cuboctahedron]", "Al2": "4 Nb (2 at 2.82 and 2 at 2.92 Å), 6 Al (4 at 2.85 and 2 at 2.93 Å) and 2 Zr at 2.93 Å [cuboctahedron]"}, "lowest_mixture_of_other_formulas": [{"formula": "NbAl3", "space_group": "I4/mmm", "share_of_atoms": 0.4, "formation_energy_eV_per_atom": -0.481, "structure_is_from": "the Materials Project"}, {"formula": "ZrAl2", "space_group": "P6_3/mmc", "share_of_atoms": 0.375, "formation_energy_eV_per_atom": -0.607, "structure_is_from": "the Materials Project"}, {"formula": "Nb2Al", "space_group": "P4_2/mnm", "share_of_atoms": 0.225, "formation_energy_eV_per_atom": -0.349, "structure_is_from": "the Materials Project"}], "energy_above_that_mixture_meV_per_atom": 43}, "structure": {"cell": {"a": 4.025, "c": 16.727}, "sites": [["Zr", "2a", 0, 0, 0], ["Nb", "4e", 0, 0, 0.2457], ["Al", "2b", 0, 0, 0.5], ["Al", "8g", 0, 0.5, 0.1274]], "relaxed_in": "r²SCAN", "before_relaxation": {"source": "a calculated one from the Alexandria database", "space_group": "I4/mmm", "cell": {"a": 4.03, "c": 16.905}, "sites": [["Zr", "2a", 0, 0, 0], ["Nb", "4e", 0, 0, 0.2465], ["Al", "2b", 0, 0, 0.5], ["Al", "8g", 0, 0.5, 0.1276]]}}, "notes_on_the_results": {"notes": ["No lower state came from starting with parallel or opposed spins."]}, "run_times": {"relaxation_and_ground_state": ["The learned potential PET-MAD, first guess at the structure, which DFT may not use (8 atoms): 16 s on 4 vCPUs (AMD EPYC).", "r²SCAN single point, 9 runs: from 6 s (8 atoms, 243 k-points, light settings) to 16 s (16 atoms, 144 k-points, spin-polarised, light settings) on 4 vCPUs (Intel Xeon), summing to 97 s.", "r²SCAN single point, 2 runs (16 atoms, 144 k-points, spin-polarised, light settings): 6 to 9 s each on 16 vCPUs.", "r²SCAN relaxation (8 atoms, 243 k-points, 6 steps): 24 s on 4 vCPUs (Intel Xeon).", "r²SCAN single point with band energies (8 atoms, 400 k-points, bands at 157 k-points): 16 s on 4 vCPUs (Intel Xeon).", "Together these used 14 vCPU-minutes."]}}